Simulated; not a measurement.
{"formula": "Gd2BiO2", "space_group": "I4/mmm", "property": "core-level shift in X-ray photoemission", "of": {"line": "Bi 4f", "reference": "bismuth, in space group 166"}, "method": {"name": "r²SCAN without spin–orbit coupling, with a core electron lifted to the Fermi level on one atom in a supercell of 60 atoms, and the valence electrons relaxed (ΔSCF). Our own script subtracts the reference crystal's result", "program": "VASP 6.6.1", "known_error": "Our only tests on magnets were ten lines of Fe, Co, Ni, NiO, Co₃Sn₂S₂, CuBi₂O₄ and VN (to which r²SCAN gives moments), of which divalent Cu's lay 1.5 eV below the measured one, and the others from 0.7 below to 0.4 above, while in ionic oxides without moments most lines were about 1 eV too high."}, "notes": ["The f states of Gd are treated as ordinary bands, without spin–orbit coupling or a correction for their correlation. If they lie at the Fermi level, both the hole's screening and the energy, which is counted from there, are less sure than usual.", "A positive shift is a higher binding energy than the reference's. The initial-state part is from the level's depth in the ground state, and the screening part is positive where the hole is screened less well than in the reference. Satellites, vibrations and surfaces are left out.", "The level's depth is from the crystal's own cell, and the screening part from two runs of the supercell with the same settings, with the hole and without. There the hole's atom is a species of its own, and the others may have softer PAW files.", "The reference was calculated at its measured structure.", "The remaining notes are on the crystal's structure and ground state.", "Without a U, r²SCAN can turn an insulating oxide or halide with moments into a metal.", "r²SCAN can choose the wrong magnetic order in a metal."], "caution": "Some of these results are doubtful; see the notes after them.", "values": {"binding_energy_from_the_fermi_level_eV": 155.96, "binding_energy_shift_eV": -1.04, "initial_state_part_eV": -0.68, "screening_part_eV": -0.36, "counted_from": "the Fermi level", "reference_counted_from": "the Fermi level"}, "structure": {"cell": {"a": 3.908, "c": 13.643}, "sites": [["Gd", "4e", 0, 0, 0.3335], ["Bi", "2a", 0, 0, 0], ["O", "4d", 0, 0.5, 0.25]], "relaxed_in": "r²SCAN", "starting_structure": "a calculated one from the Materials Project"}, "ground_state": {"method": "r²SCAN", "program": "our DFT code", "energy_above_hull_meV_per_atom": 0, "magnetic_order": "antiferromagnetic"}, "notes_on_the_results": {"notes": ["The spins were started in the crystal's antiferromagnetic order. The reference, bismuth, is calculated with no moments allowed, so any shift includes what the moments themselves do.", "A magnetic oxide or halide that has no gap here may be a false metal, whose orbitals can rearrange throughout the supercell once the hole lowers the symmetry, and so make the hole too cheap. A cell of 20 atoms gives the same cost within 0.2 eV, which shows no sign of such a rearrangement. It doesn't tell whether the real crystal has a gap.", "In the supercell of the reference, bismuth, the hole raises the Fermi level by 0.3 eV, so these energies may all be too low by up to that much."]}, "run_times": {"this_property": ["VASP, r²SCAN ground state with its core levels, 2 runs: 60 s (2 atoms, 15×15×15 k-mesh) and 11 min (10 atoms, 480 k-points, spin-polarised) on 16 vCPUs (AMD EPYC).", "VASP, r²SCAN ΔSCF core-level binding energy from a ground state and a core-hole run, 3 runs: from 3.5 min (32 atoms, 3×3×3 k-mesh) to 1.8 h (60 atoms, 3×3×3 k-mesh, spin-polarised) on 16 vCPUs (AMD EPYC), summing to 2.1 h.", "Together these used 37 vCPU-hours.", "Its runs, timed or not, include those on its reference."]}}